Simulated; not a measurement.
{"material": "amorphous SiO₂/largely crystalline HfO₂ with an oxide layer of 75% Th and 25% Ba", "family": "dipole layers between amorphous silica and largely crystalline hafnia", "design": {"dopant": "Th", "codopant": "Ba", "share": 25}, "added_cations_1e14_per_cm2": {"Ba": 1.81, "Th": 5.44}, "method": "Learned potentials made this structure. NEP89 quenched the two films, and PET-MAD relaxed them, and then, with every mass set to 25 u, melted the middle of the stack at 5000 K, held it at 3200 K for 4.5 ps, cooled it to 1400 K in 9 ps and then to 100 K, and relaxed it. r²SCAN at 500 eV (PAW, Γ point, dipole correction) then relaxed it for up to 12 steps, towards 0.12 eV/Å. Atoms tagged 0 stayed where the potentials put them, and those tagged 2 moved as one body. The undoped stacks' and crystalline oxides' values were calculated beforehand in the DFT code, with the same PAW files. A threshold shift is the vacuum step of a blank, which is the same stack with a layer of HfO₂, less this stack's.", "check_against_measurements": "This method missed its check: for six elements, differences between mean shifts were 0.32 V off, where 0.25 was allowed and predicting no change gives 0.44. That supports a large change's direction, and not its size. The other quantities are unchecked. No measured shift was compared for Ba. No measured shift was compared for Th.", "limits": "There is no silicon channel, gate metal or fixed charge, and the layer was put at the interface by hand. The potentials have no explicit long-range electrostatics. PET-MAD's energies favour large dipoles more than r²SCAN's do, so it probably exaggerates differences between layers. The slab's free faces can set its gap. The melt's height is fixed by an assumed volume for each oxide, which the added thickness mostly repeats.", "note": "This is one small glass. Its step scatters from glass to glass by 0.6 to 1.2 V, depending on the layer, so only the mean of many is a prediction. A state's shares are as the DFT code divides it among the atoms, and another division would give other shares.", "zero_of_the_shifts": "The blank only adds HfO₂ to HfO₂, which should shift nothing, yet its vacuum step lies 0.26 ± 0.05 V from that of the stack with no layer, for an unknown cause. So the zero of these shifts is unsure by about that much, and those from the blank were mostly more negative than the measured ones.", "threshold_shift_of_all_cells_V": {"mean": -0.793, "standard_error": 0.072, "cells": 128, "mean_from_the_stack_with_no_layer": -0.529}, "r2SCAN": {"vacuum_step_hafnia_less_silica_eV": -1.523, "slab_gap_eV": 4.166, "highest_filled_state_shares": {"O": 0.95, "Si": 0.04, "Hf": 0.0, "Th": 0.01, "Ba": 0.01}, "lowest_empty_state_shares": {"O": 0.39, "Si": 0.0, "Hf": 0.57, "Th": 0.03, "Ba": 0.01}, "threshold_shift_V": -0.373, "largest_force_left_eV_per_angstrom": 0.064, "dopants": {"Ba": {"effective_coordination_number": 6.8, "oxygen_bond_angstrom": 2.787, "share_of_its_oxygens_on_Si": 0.33, "share_of_its_oxygens_on_Hf": 0.67}, "Th": {"effective_coordination_number": 5.31, "oxygen_bond_angstrom": 2.332, "share_of_its_oxygens_on_Si": 0.56, "share_of_its_oxygens_on_Hf": 0.44}}, "Si_O_Si_bridges": 38, "oxygens_on_one_Si": 20, "O_O_bonds": 0}, "structure_from_the_learned_potentials": {"cell_angstrom": [10.5, 10.5, 30.0], "elements": "O O O O Si Si O Si Si Si Si O O Si O O O O Si O O O Si O O O Si Si O Si Si Si Si O O O O Si O O O Si O Si O O O O Si O O O O O O Si Si O Si O O O O O Si O O O O Si O O Hf O O O O O O O O O O O O O O Hf O Hf O Hf O O Hf O O O O O Hf Hf O Hf O O O O O Hf O Hf Hf Hf O Hf O Hf O Hf O O O O O O Hf Hf Hf O Hf O O O Hf Hf Hf O O O O Hf Hf O O O Th O O O Th O Ba Ba O O O Th Th O Th Th O O O O", "tags": "1110011010111111010010010010010001010111011110111000001101001110101001011121111211222112221122121211212122222221122212121212111222121121211211121111111111111111111111", "positions_angstrom": [[0.861, 1.8, 12.226], [1.411, 6.253, 10.946], [3.446, 2.264, 11.884], [1.158, 9.436, 7.382], [10.282, 9.322, 8.188], [7.372, 4.745, 11.56], [2.413, 0.117, 13.693], [3.871, 9.848, 6.696], [2.031, 2.202, 11.145], [7.702, 5.45, 6.648], [3.493, 0.376, 9.504], [4.091, 6.666, 10.923], [2.084, 1.174, 9.893], [9.031, 6.865, 13.06], [8.61, 5.378, 12.466], [1.478, 3.702, 10.924], [6.388, 6.367, 6.449], [2.64, 8.056, 12.603], [8.786, 3.986, 9.041], [4.925, 8.612, 6.526], [10.218, 4.694, 9.355], [4.45, 1.598, 9.018], [5.206, 7.167, 7.21], [8.416, 10.348, 11.263], [5.641, 7.363, 8.774], [8.546, 9.056, 5.608], [5.038, 6.989, 14.885], [4.771, 2.083, 7.505], [7.656, 3.997, 5.914], [1.175, 4.973, 9.972], [1.164, 9.407, 5.77], [3.706, 4.853, 8.105], [9.131, 0.048, 6.012], [4.874, 4.886, 9.233], [3.899, 6.18, 7.169], [8.054, 3.725, 10.46], [9.299, 10.493, 7.641], [9.085, 1.649, 14.604], [7.123, 9.81, 13.528], [5.141, 7.799, 13.534], [9.624, 7.906, 7.728], [9.667, 9.319, 11.278], [2.814, 5.366, 12.956], [5.12, 1.16, 16.188], [8.299, 1.614, 13.191], [0.422, 7.996, 5.362], [3.908, 9.992, 10.757], [6.682, 6.019, 10.812], [5.335, 6.277, 9.967], [3.931, 3.467, 7.273], [6.352, 2.299, 7.372], [4.395, 0.877, 6.462], [0.125, 0.099, 5.305], [2.744, 9.601, 5.512], [5.974, 0.852, 11.938], [0.947, 0.508, 13.188], [9.46, 7.758, 6.092], [9.156, 7.865, 11.791], [7.792, 2.586, 6.719], [8.871, 6.288, 5.872], [3.67, 4.067, 16.589], [6.272, 4.015, 12.452], [10.446, 6.537, 13.816], [8.246, 1.367, 5.729], [7.434, 0.47, 12.413], [8.867, 2.793, 7.93], [0.245, 9.765, 12.418], [2.251, 5.004, 8.804], [7.91, 5.144, 8.254], [2.759, 6.648, 11.886], [3.472, 9.816, 8.284], [10.36, 9.318, 9.809], [6.651, 2.245, 19.039], [10.416, 1.912, 17.627], [1.51, 9.383, 24.692], [9.392, 8.801, 16.06], [3.761, 7.467, 15.843], [0.751, 5.163, 16.022], [8.854, 6.811, 18.781], [6.753, 5.885, 24.695], [4.96, 1.752, 14.686], [8.035, 3.552, 19.748], [1.825, 7.633, 22.876], [9.568, 9.388, 24.643], [9.564, 5.892, 24.65], [4.967, 6.22, 17.768], [7.555, 5.138, 17.3], [5.605, 0.635, 24.264], [4.355, 4.142, 22.682], [8.197, 5.888, 23.173], [5.902, 8.132, 19.448], [9.617, 7.699, 20.508], [4.355, 0.635, 22.677], [7.08, 4.137, 22.879], [5.62, 4.54, 16.832], [7.079, 0.636, 22.879], [8.506, 6.024, 21.067], [4.311, 5.895, 24.64], [5.547, 4.028, 18.852], [7.288, 9.042, 17.522], [5.609, 4.137, 24.267], [7.324, 9.676, 19.377], [7.079, 7.637, 22.882], [7.4, 5.409, 19.49], [1.828, 0.635, 22.875], [9.607, 0.637, 22.689], [9.567, 2.386, 24.644], [6.754, 9.387, 24.695], [1.825, 4.139, 22.87], [2.943, 9.384, 23.159], [4.312, 9.388, 24.632], [3.965, 0.74, 20.519], [4.342, 7.465, 20.563], [0.362, 0.635, 24.27], [9.606, 4.139, 22.69], [5.604, 7.636, 24.268], [8.171, 0.921, 18.808], [0.363, 4.136, 24.271], [1.03, 7.845, 20.266], [0.36, 7.634, 24.274], [5.619, 0.306, 19.316], [1.509, 5.882, 24.693], [3.386, 8.095, 18.638], [1.51, 2.389, 24.686], [5.735, 5.789, 20.683], [8.248, 9.14, 21.047], [5.179, 8.26, 17.478], [2.945, 5.886, 23.162], [8.195, 9.387, 23.171], [4.312, 2.387, 24.631], [4.443, 4.126, 20.63], [6.753, 2.386, 24.691], [3.568, 9.312, 21.072], [6.254, 7.527, 15.885], [8.197, 2.386, 23.17], [1.539, 9.146, 18.805], [2.944, 2.388, 23.157], [3.019, 2.542, 21.026], [2.28, 0.441, 19.448], [9.607, 7.634, 22.689], [0.902, 7.385, 17.467], [7.501, 9.123, 15.344], [9.642, 0.096, 17.344], [4.354, 7.635, 22.679], [3.173, 5.8, 20.83], [9.869, 9.4, 18.985], [1.921, 2.29, 16.786], [2.171, 3.073, 14.559], [8.331, 0.718, 15.732], [5.548, 10.068, 16.042], [0.639, 4.351, 13.783], [9.518, 3.174, 14.857], [0.271, 2.669, 20.194], [1.458, 8.473, 14.927], [1.832, 3.904, 18.531], [6.083, 2.294, 16.993], [8.148, 7.358, 14.313], [2.489, 5.791, 17.594], [4.443, 9.853, 12.803], [3.754, 1.112, 17.042], [9.413, 6.513, 16.596], [4.361, 3.55, 13.438], [0.039, 0.825, 14.506], [5.521, 2.338, 20.718], [5.281, 5.369, 14.903], [1.114, 10.165, 17.056]]}, "structure_after_r2SCAN": {"cell_angstrom": [10.5, 10.5, 30.0], "elements": "O O O O Si Si O Si Si Si Si O O Si O O O O Si O O O Si O O O Si Si O Si Si Si Si O O O O Si O O O Si O Si O O O O Si O O O O O O Si Si O Si O O O O O Si O O O O Si O O Hf O O O O O O O O O O O O O O Hf O Hf O Hf O O Hf O O O O O Hf Hf O Hf O O O O O Hf O Hf Hf Hf O Hf O Hf O Hf O O O O O O Hf Hf Hf O Hf O O O Hf Hf Hf O O O O Hf Hf O O O Th O O O Th O Ba Ba O O O Th Th O Th Th O O O O", "tags": "1110011010111111010010010010010001010111011110111000001101001110101001011121111211222112221122121211212122222221122212121212111222121121211211121111111111111111111111", "positions_angstrom": [[0.924, 1.681, 12.234], [1.464, 6.162, 10.997], [3.472, 2.277, 11.84], [1.158, 9.436, 7.382], [10.282, 9.322, 8.188], [7.369, 4.66, 11.541], [2.511, -0.016, 13.692], [3.871, 9.848, 6.696], [2.053, 2.144, 11.128], [7.702, 5.45, 6.648], [3.519, 0.359, 9.513], [4.135, 6.608, 10.907], [2.088, 1.132, 9.872], [9.127, 6.722, 12.987], [8.641, 5.25, 12.428], [1.415, 3.615, 10.898], [6.388, 6.367, 6.449], [2.739, 7.942, 12.615], [8.786, 3.986, 9.041], [4.925, 8.612, 6.526], [10.208, 4.718, 9.366], [4.45, 1.598, 9.018], [5.206, 7.167, 7.21], [8.488, 10.228, 11.282], [5.641, 7.363, 8.774], [8.546, 9.056, 5.608], [5.234, 6.773, 14.822], [4.771, 2.083, 7.505], [7.656, 3.997, 5.914], [1.179, 4.932, 9.976], [1.164, 9.407, 5.77], [3.706, 4.853, 8.105], [9.131, 0.048, 6.012], [4.9, 4.864, 9.205], [3.899, 6.18, 7.169], [8.051, 3.656, 10.433], [9.299, 10.493, 7.641], [9.207, 1.509, 14.648], [7.2, 9.694, 13.546], [5.279, 7.632, 13.5], [9.624, 7.906, 7.728], [9.749, 9.218, 11.274], [2.915, 5.234, 12.953], [5.292, 0.889, 16.159], [8.416, 1.468, 13.236], [0.422, 7.996, 5.362], [3.932, 9.998, 10.784], [6.711, 5.96, 10.804], [5.377, 6.24, 9.946], [3.931, 3.467, 7.273], [6.352, 2.299, 7.372], [4.395, 0.877, 6.462], [0.125, 0.099, 5.305], [2.744, 9.601, 5.512], [6.072, 0.757, 11.962], [1.049, 0.385, 13.192], [9.46, 7.758, 6.092], [9.281, 7.729, 11.728], [7.792, 2.586, 6.719], [8.871, 6.288, 5.872], [3.934, 3.787, 16.326], [6.282, 3.897, 12.411], [10.53, 6.357, 13.751], [8.246, 1.367, 5.729], [7.527, 0.354, 12.441], [8.867, 2.793, 7.93], [0.308, 9.651, 12.446], [2.251, 5.004, 8.804], [7.91, 5.144, 8.254], [2.841, 6.531, 11.899], [3.472, 9.816, 8.284], [10.421, 9.289, 9.803], [6.881, 1.896, 18.927], [10.643, 1.648, 17.587], [1.825, 8.977, 24.651], [9.601, 8.589, 15.985], [3.937, 7.173, 15.794], [0.937, 4.989, 15.908], [9.109, 6.492, 18.765], [7.067, 5.479, 24.654], [4.984, 1.376, 14.637], [8.259, 3.204, 19.621], [2.139, 7.227, 22.834], [9.882, 8.982, 24.602], [9.879, 5.486, 24.609], [5.15, 5.897, 17.712], [7.772, 4.911, 17.245], [5.92, 0.229, 24.223], [4.67, 3.736, 22.641], [8.512, 5.482, 23.132], [6.18, 7.74, 19.414], [9.89, 7.331, 20.488], [4.669, 0.229, 22.636], [7.395, 3.731, 22.838], [5.87, 4.269, 16.762], [7.394, 0.23, 22.838], [8.805, 5.618, 21.023], [4.625, 5.489, 24.599], [5.746, 3.67, 18.752], [7.54, 8.689, 17.48], [5.923, 3.731, 24.226], [7.607, 9.304, 19.332], [7.393, 7.231, 22.841], [7.657, 5.08, 19.445], [2.142, 0.229, 22.834], [9.922, 0.23, 22.648], [9.881, 1.98, 24.603], [7.068, 8.981, 24.654], [2.14, 3.733, 22.829], [3.257, 8.978, 23.118], [4.626, 8.982, 24.591], [4.232, 0.341, 20.451], [4.594, 7.08, 20.508], [0.677, 0.229, 24.229], [9.921, 3.733, 22.649], [5.919, 7.23, 24.227], [8.4, 0.565, 18.752], [0.678, 3.73, 24.23], [1.294, 7.509, 20.23], [0.675, 7.228, 24.232], [5.87, -0.099, 19.233], [1.824, 5.475, 24.652], [3.626, 7.778, 18.605], [1.824, 1.982, 24.645], [5.996, 5.396, 20.636], [8.529, 8.766, 21.014], [5.415, 7.98, 17.475], [3.26, 5.48, 23.121], [8.51, 8.981, 23.13], [4.627, 1.981, 24.59], [4.703, 3.738, 20.566], [7.068, 1.98, 24.65], [3.88, 8.925, 21.046], [6.428, 7.309, 15.842], [8.512, 1.98, 23.129], [1.748, 8.798, 18.744], [3.259, 1.982, 23.116], [3.303, 2.157, 20.983], [2.513, 0.051, 19.461], [9.922, 7.227, 22.648], [1.133, 7.122, 17.42], [7.671, 8.921, 15.307], [9.883, -0.176, 17.306], [4.669, 7.229, 22.638], [3.446, 5.408, 20.819], [10.105, 9.076, 18.927], [2.126, 1.972, 16.649], [2.249, 2.89, 14.461], [8.512, 0.503, 15.747], [5.734, 9.801, 16.086], [0.717, 4.172, 13.701], [9.592, 3.048, 14.886], [0.602, 2.385, 20.124], [1.622, 8.25, 14.874], [2.152, 3.574, 18.365], [6.33, 2.015, 16.856], [8.25, 7.24, 14.224], [2.738, 5.504, 17.404], [4.565, 9.735, 12.808], [3.992, 0.903, 17.119], [9.593, 6.312, 16.563], [4.438, 3.367, 13.517], [0.193, 0.732, 14.543], [5.791, 1.962, 20.622], [5.549, 5.166, 14.834], [1.361, 9.919, 17.01]]}, "run_times": ["melt and quench of 2 cells with the learned potential PET-MAD, 64 runs (166 atoms): 2,287 to 4,981 s each on 4 vCPUs (AMD EPYC, Intel Xeon).", "r²SCAN relaxation, 128 runs (166 atoms): 161 to 1,592 s each on 16 vCPUs (AMD EPYC, Intel Xeon).", "HSE06 single point, 4 runs (166 atoms): 442 to 631 s each on 16 vCPUs (AMD EPYC)."]}